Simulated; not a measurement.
{"formula": "NaAgCaCl4", "space_group": "Imma", "property": "effective masses", "method": {"name": "r²SCAN+rVV10 without spin–orbit coupling or phonons, as the bare bands' conductivity masses, averaged over each edge's carriers at 300 K", "program": "The DFT code and BoltzTraP2 26.3.1", "known_error": "We have no test on bands as narrow as its holes', whose masses depend strongly on the functional, and whose real carriers often hop as small polarons, while in our tests the electrons' masses of 12 semiconductors were 8% off HSE06's."}, "notes": ["A carrier's mass is the harmonic mean over directions.", "The distance to the next band is the least at one k-point, among the states within 0.1 eV of the edge.", "The remaining notes are on the crystal's structure and ground state.", "r²SCAN+rVV10 puts Cu's and Ag's filled d levels too high, so such a compound's gap is typically 1 to 2 eV too narrow, and can close."], "structure": {"cell": {"a": 7.786, "b": 8.2, "c": 11.23}, "sites": [["Na", "4c", 0.25, 0.25, 0.25], ["Ag", "4e", 0, 0.25, 0.6462], ["Ca", "4a", 0, 0, 0], ["Cl", "8h", 0, 0.0173, 0.2399], ["Cl", "8i", 0.2355, 0.25, 0.0013]], "relaxed_in": "r²SCAN+rVV10", "starting_structure": "a calculated one from the Alexandria database"}, "values": {"electron_mass_mₑ": 0.44, "electron_masses_by_direction_mₑ": {"along b": 0.43, "along c": 0.44, "along a": 0.45}, "electron_density_of_states_mass_mₑ": 0.43, "effective_density_of_conduction_states_at_300_K_per_cm3": 7.1e+18, "conduction_bottom_at": "Γ", "distance_to_the_next_conduction_band_eV": 1.25, "hole_mass_mₑ": 3.3, "hole_masses_by_direction_mₑ": {"along b": 2.7, "along c": 3.1, "along a": 4.6}, "hole_density_of_states_mass_mₑ": 3.4, "effective_density_of_valence_states_at_300_K_per_cm3": 1.6e+20, "valence_top_at": "Γ", "distance_to_the_next_valence_band_eV": 0.0}, "ground_state": {"method": "r²SCAN+rVV10", "program": "dft", "energy_above_hull_meV_per_atom": 32, "magnetic_order": "none"}, "run_times": {"this_property": ["r²SCAN+rVV10 single point with band energies, 6 runs (14 atoms, 3×3×3 k-mesh): from 6 s (bands at 30 k-points) to 29 s (bands at 320 k-points) on 16 vCPUs, summing to 81 s.", "BoltzTraP2, band interpolation and Boltzmann transport (14 atoms, 7 bands, 351 irreducible k-points): 9 s on 4 vCPUs (Intel Xeon).", "Together these used 22 vCPU-minutes."]}}